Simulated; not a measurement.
{"formula": "Li4CoMnO6", "space_group": "C2", "property": "effective masses", "method": {"name": "r²SCAN+U without spin–orbit coupling or phonons, as the bare bands' conductivity masses, averaged over each edge's carriers at 300 K", "program": "The DFT code and BoltzTraP2 26.3.1"}, "notes": ["A carrier's mass is the harmonic mean over directions.", "The distance to the next band is the least at one k-point, among the states within 0.1 eV of the edge.", "The moments are held in their order, which a real crystal may have lost at 300 K. Another order, even of nearly the same energy, can halve or double a heavy mass.", "Values are capped at 50 mₑ. A heavier mass is only rough, and the interpolation's noise can make it far too light.", "These masses can depend strongly on the U, and with the same U two codes differed by a quarter in one of our tests. Real carriers in such a crystal may hop as small polarons, which are left out.", "The remaining notes are on the crystal's structure and ground state.", "In our tests on oxides, the gap in r²SCAN with a U missed measured ones by 0.5 eV on average, and was about as often too wide as too narrow.", "r²SCAN+U can choose the wrong magnetic order, or give one to a crystal that really has none."], "caution": "Some of these results are doubtful; see the notes after them.", "structure": {"cell": {"a": 4.9, "b": 8.432, "c": 4.99, "beta": 109.57}, "sites": [["Li", "2a", 0, 0, 0], ["Li", "2a", 0, 0.3225, 0], ["Li", "2a", 0, 0.6746, 0], ["Li", "2b", 0, 0.1658, 0.5], ["Co", "2b", 0, 0.8328, 0.5], ["Mn", "2b", 0, 0.496, 0.5], ["O", "4c", 0.2179, 0.6654, 0.7259], ["O", "4c", 0.2501, 0.4827, 0.2787], ["O", "4c", 0.2527, 0.3423, 0.7259]], "relaxed_in": "r²SCAN+U (U = 2.3 eV on Co and 1.7 eV on Mn)", "starting_structure": "a calculated one from the Open Quantum Materials Database"}, "values": {"electron_mass_mₑ": 18, "electron_masses_by_direction_mₑ": {"at 2° from [101]": 8.5, "along b": 27, "along [10−1]": "over 50"}, "electron_density_of_states_mass_mₑ": 11, "effective_density_of_conduction_states_at_300_K_per_cm3": 9.6e+20, "distance_to_the_next_conduction_band_of_its_spin_eV": 0.16, "hole_mass_mₑ": 4.5, "hole_masses_by_direction_mₑ": {"at 10° from [101]": 2.7, "along b": 5.2, "at 9° from [10−1]": 10}, "hole_density_of_states_mass_mₑ": 7.3, "effective_density_of_valence_states_at_300_K_per_cm3": 5e+20, "distance_to_the_next_valence_band_of_its_spin_eV": 0.03}, "ground_state": {"method": "r²SCAN+U", "program": "dft", "energy_above_hull_meV_per_atom": 4, "magnetic_order": "antiferromagnetic", "kind_of_order_is_decided_in_this_method": false}, "notes_on_the_results": {"notes": ["Electrons: 8.52 mₑ at 2° from [101], 26.9 along b and 67 along [10−1], with a harmonic mean of 17.7. Their density-of-states mass, with all bands and valleys, is 11.3 mₑ. At the edge's own wavevector, the next band of its spin lies 0.58 eV higher. Among the states within 0.1 eV of the edge, that vertical distance falls to about 0.16 eV.", "The magnetic cell is twice as large as the crystal's primitive cell. That folds the bands, so the next band can be the same one, brought from another wavevector.", "The remaining notes are on the crystal's structure and ground state.", "The magnetic order is undecided, since the lowest states are too close to rank with confidence."], "on_the_method": {"known_error": "We have no test on magnets or on bands as narrow as its electrons' and holes', whose masses depend strongly on the functional and the U, and whose real carriers often hop as small polarons."}}, "run_times": {"this_property": ["r²SCAN+U single point with band energies, 6 runs (24 atoms, 224 k-points, spin-polarised): from 30 s (bands at 1 k-point) to 2.0 min (bands at 320 k-points) on 16 vCPUs (Intel Xeon), summing to 6.2 min.", "BoltzTraP2, band interpolation and Boltzmann transport (24 atoms, 14 bands, 540 irreducible k-points): 7 s on 4 vCPUs (AMD EPYC).", "Together these used 1.7 vCPU-hours."]}}